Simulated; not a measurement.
{"formula": "C2H8N8O6Sr", "space_group": "C2/c", "property": "refractive index and optical absorption", "method": {"name": "r²SCAN+rVV10 by independent particles, moved to HSE06's gap, without excitons, local fields, phonons or spin–orbit coupling", "program": "dft", "known_error": "In our tests on 54 crystals with direct gaps over 1.2 eV, it missed the refractive index measured below the gap by 3% on average, while Abbe numbers were about a quarter too high, and absorption near the edge was often only half the measured."}, "notes": ["Local fields would lower the index and the absorption most for light polarised perpendicular to its chains.", "The remaining notes are on the crystal's structure and ground state.", "The gap in r²SCAN+rVV10 is typically 20 to 30% too narrow, by our tests."], "structure": {"cell": {"a": 11.771, "b": 5.654, "c": 15.494, "beta": 108.09}, "sites": [["Sr", "4e", 0, 0.0204, 0.25], ["C", "8f", 0.0335, 0.1039, 0.4974], ["O", "8f", 0.1037, 0.2245, 0.6545], ["O", "8f", 0.1515, 0.335, 0.2548], ["O", "8f", 0.1701, 0.2155, 0.8547], ["N", "8f", 0.0497, 0.1972, 0.4228], ["N", "8f", 0.0917, 0.2434, 0.5688], ["N", "8f", 0.116, 0.3896, 0.4495], ["N", "8f", 0.1419, 0.4215, 0.5369], ["H", "8f", 0.1366, 0.4801, 0.2192], ["H", "8f", 0.1581, 0.3646, 0.8827], ["H", "8f", 0.2406, 0.1386, 0.8951], ["H", "8f", 0.2379, 0.3276, 0.283]], "relaxed_in": "r²SCAN+rVV10", "starting_structure": "a calculated one from the Materials Cloud three-dimensional crystals database, as copied in the data set Massive Atomic Diversity"}, "values": {"refractive_index_at_long_wavelengths": 1.7, "electronic_permittivity": 2.91, "refractive_index_at_589_nm": 1.74, "refractive_index_at_589_nm_by_polarisation": {"at 6° from a": 1.6, "along b": 1.75, "nearly perpendicular to the ab plane": 1.86}, "birefringence_at_long_wavelengths": 0.231, "birefringence_at_589_nm": 0.257, "abbe_number": 25, "onset_of_direct_absorption_at_1_per_μm_eV": 4.68, "onset_above_band_gap_eV": 0.08, "onset_of_direct_absorption_at_10_per_μm_eV": 4.68, "direct_absorption_at_589_nm_per_μm": 0, "efficiency_of_an_ideal_solar_cell_0.5_μm_thick_by_direct_absorption_percent": 0.0}, "ground_state": {"method": "r²SCAN+rVV10", "program": "dft", "energy_above_hull_meV_per_atom": 337, "magnetic_order": "none"}, "notes_on_the_results": {"notes": ["Every transition is moved up by 0.93 eV, which makes the least direct gap 4.68 eV, as in HSE06. The band gap in HSE06 is 4.60 eV, and without phonons nothing is absorbed between the two.", "The transition across r²SCAN+rVV10's least direct gap, at Γ, is allowed: its Kane energy 2|p|²/m is 1.50 eV, as a mean over polarisations. That is summed over the 2 transitions within about 0.03 eV of the lowest. Another strong transition lies only 0.08 eV higher, and isn't counted.", "Some polarisation reaches 1 per μm at 4.68 eV, and at 5.22 eV all of them do, a spread of 0.54 eV. The first polarisation lies at 36° from c and the last at 33° from c, 3° apart. In between, the strongest absorption falls back to 0.00 per μm, at 5.05 eV.", "Up to 12 eV, the mean ε₂, smoothed by 0.1 eV, has 6 peaks, of which the lowest in energy and the most prominent are 5.4 at 4.8 eV, 2.6 at 5.7 eV, 2.7 at 6.2 eV and 2.1 at 8.5 eV.", "The onsets share the error of HSE06's gap. In our tests on crystals other than halides to which it gave 4 to 6 eV, HSE06 missed 14 measured band gaps by 0.4 eV on average, nearly always too narrow, and 28 edges of absorption by as much, either way."]}, "run_times": {"this_property": ["HSE06 single point with band energies (50 atoms, 15 k-points, bands at 5 k-points): 50 s on 16 vCPUs (Intel Xeon).", "r²SCAN+rVV10 single point with independent-particle optics (50 atoms, 36 k-points, 18-point k-mesh for the optics, 232 bands, k·p interpolation between the k-points): 42 s on 16 vCPUs (Intel Xeon).", "r²SCAN+rVV10 single point with independent-particle optics (50 atoms, 36 k-points, 1 k-point for the optics, 86 empty bands): 48 s on 16 vCPUs (Intel Xeon).", "Together these used 37 vCPU-minutes."]}}